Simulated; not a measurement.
{"layers_of": "AlF", "formula": "AlF", "series": "Only the coverage changes.", "face": "Ir(100)", "about": "Part of a network of reactions for the thermal atomic layer deposition of Ir on itself. The slab was cut from the crystal at rev-vdW-DF2's lattice (a = 3.859 Å), and is 7.7 Å thick, with its lowest 60% of atoms held. In rev-vdW-DF2 its surface energy is 22% above that of the lowest face that was tried, (111). In rev-vdW-DF2's tests of this slab with Cl, CO and an adatom, a finer k-mesh than the energies' moved an energy of adsorption by up to 0.009 eV (0.5%), a wider cell (where the site was the same) by 0.02 eV (0.9%), and more held layers by 0.06 eV (3.3%), where the percentages are of those energies' mean size. This face is as it was cut. A real clean Ir(100) takes on a denser, nearly hexagonal top layer, which many adsorbates undo, and which wasn't calculated.", "method": "Plane-wave PAW DFT in our DFT code. rev-vdW-DF2 made the structures and vibrations, from starts that learned potentials proposed, and r²SCAN+rVV10, optB88-vdW and RPBE are single points on those structures. optB88-vdW is close kin to rev-vdW-DF2, so their agreement shows little. RPBE has no dispersion, so it binds large fragments too weakly, to the slab and to each other. A star marks what is adsorbed. Energies are electronic, with no zero-point energy unless they say so. PET-MAD ran with D3 dispersion. The slab is Ir80, with its lowest 48 atoms held, in a cell of 1.19 nm² by 25 Å, with a dipole correction. Its k-mesh is 2×2 shifted for structures and 3×3 shifted for energies, which are extrapolated from a Gaussian smearing of 0.2 eV. Each energy had a search for lower electronic states. rev-vdW-DF2's also tested for a magnet, and the other methods have spin only where it found one. Each layer is the lowest that was found with every copy whole and touching the slab, and with no atom of the slab over about 1.8 Å from its site. It has to repeat with the cell, so an order that doesn't fit is missed. Copies may not come within bonding distance, of about 1.25 single bonds, except by metal, Si or B atoms, or as bare P. Nothing here tests a layer against breaking up, or against a compound of the film.", "known_errors": ["Against 9 binding energies of H, O and small molecules on Ru, Rh and Ir, derived from measurements, the mean absolute error was 0.33 eV (29% of the mean size) in rev-vdW-DF2, 0.49 (43%) in r²SCAN+rVV10, 0.33 (29%) in optB88-vdW and 0.29 (25%) in RPBE. In rev-vdW-DF2, all of them were too strong. RPBE's error is mostly that of NH₃ and two alkanes, which it binds too weakly or not at all. In rev-vdW-DF2, 7 differences between them of over 0.2 eV (0.61 on average) were 25% off, and 100% had the right sign. So rev-vdW-DF2 missed our pass mark (0.2 eV and 25%, with differences under 50% off and 85% right in sign). Trends between faces are barely tested. No measured case had a halogen, a precursor or a large ligand, or was on Mo or a compound.", "Against the 7 densest layers seen in vacuum on Ru and Rh, the mean absolute error was 0.10 of a layer (17% of the mean size) in rev-vdW-DF2, 0.14 (23%) in r²SCAN+rVV10, 0.10 (17%) in optB88-vdW and 0.08 (14%) in RPBE. Ours end where one more molecule binds by under 30 kT, partly at assumed temperatures, and Cl's and Br's were 56% and 31% too dense in rev-vdW-DF2, though slow sticking may limit the measured ones. Against 2 measured falls of binding with coverage on Ru, the mean absolute error was 0.18 eV (41% of the mean size) in rev-vdW-DF2, 0.15 (34%) in r²SCAN+rVV10, 0.18 (40%) in optB88-vdW and 0.07 (16%) in RPBE. So rev-vdW-DF2 met our pass mark (20% in the layers, and 0.2 eV and 50% in the falls). No measured case was of a large ligand, or on Mo or a compound.", "For 42 random fragments and faces, a search twice as long from another seed differed by 0.010 eV a copy on average over 216 counts (4% of their mean change with coverage), and 0.24 at worst, where no atom of the slab had moved by over 0.8 Å. Where one had, it was 0.037 eV a copy on average over 69 counts (11% of their mean change with coverage), and 0.23 at worst.", "In 54 random cases with no spin in the narrower cells, VASP's r²SCAN+rVV10 gave the changes in a copy's mean energy with coverage within 0.011 eV of this program's on average (2.4% of their mean size), and 0.05 eV at worst."], "search": "At each count the learned potential PET-MAD began 64 to 96 relaxations, of ordered and random arrangements and of changes to the lowest. Another learned potential also ranked the lowest, with short anneals. DFT relaxed up to 4 of each count, and a lower one may exist.", "reaction": "AlF(g) → AlF*", "how_to_read": "A further copy's energy is the mean for those added since the row before. Structures have z from the clean slab's highest atom. Only the last listed copy vibrates, with everything else still, and it needn't be a typical one.", "clean_face_in_rev-vdW-DF2": {"sides_Å": [[10.91, 0.0], [0.0, 10.91]], "repeats_of_its_smallest_cell": 16, "work_function_eV": 5.81, "highest_atoms_Å": "Ir 1.36 1.36 -1.82; Ir 1.36 4.09 -1.82; Ir 1.36 6.82 -1.82; Ir 1.36 9.55 -1.82; Ir 4.09 1.36 -1.82; Ir 4.09 4.09 -1.82; Ir 4.09 6.82 -1.82; Ir 4.09 9.55 -1.82; Ir 6.82 1.36 -1.82; Ir 6.82 4.09 -1.82; Ir 6.82 6.82 -1.82; Ir 6.82 9.55 -1.82; Ir 9.55 1.36 -1.82; Ir 9.55 4.09 -1.82; Ir 9.55 6.82 -1.82; Ir 9.55 9.55 -1.82; Ir 0.00 0.00 0.00; Ir 0.00 2.73 0.00; Ir 0.00 5.46 0.00; Ir 0.00 8.19 0.00; Ir 2.73 0.00 0.00; Ir 2.73 2.73 0.00; Ir 2.73 5.46 0.00; Ir 2.73 8.19 0.00; Ir 5.46 0.00 0.00; Ir 5.46 2.73 0.00; Ir 5.46 5.46 0.00; Ir 5.46 8.19 0.00; Ir 8.19 0.00 0.00; Ir 8.19 2.73 0.00; Ir 8.18 5.46 0.00; Ir 8.19 8.19 0.00"}, "layers": [{"copies": 1, "per_nm²": 0.8, "each_further_copy_eV": {"rev-vdW-DF2": -4.01, "r²SCAN+rVV10": -4.71, "optB88-vdW": -3.94, "RPBE": -3.65, "range": "1.06 eV, 26% of their mean size (0.77 eV without RPBE)", "signs": "agree"}, "in_rev-vdW-DF2": {"copies_by_their_bonds": {"Al to 4 Ir": 1}, "bonds_to_the_slab_Å": {"Al–Ir": "2.59"}, "mean_bader_charge_e": 1.28, "work_function_eV": 6.22, "largest_move_of_a_slab_atom_Å": 0.02, "the_last_copy's_wavenumbers_cm-1": "91 91 190 191 237 830", "structure_Å": "Al 4.09 1.36 1.74; F 4.09 1.36 3.40"}}, {"copies": 4, "per_nm²": 3.4, "each_further_copy_eV": {"rev-vdW-DF2": -4.29, "r²SCAN+rVV10": -5.09, "optB88-vdW": -4.19, "RPBE": -3.79, "range": "1.30 eV, 30% of their mean size (0.90 eV without RPBE)", "signs": "agree"}, "mean_of_all_copies_eV": {"rev-vdW-DF2": -4.22, "r²SCAN+rVV10": -4.99, "optB88-vdW": -4.13, "RPBE": -3.75}, "in_rev-vdW-DF2": {"copies_by_their_bonds": {"Al to 4 Ir": 4}, "bonds_to_the_slab_Å": {"Al–Ir": "2.61"}, "to_the_nearest_other_copy_Å": "1.86", "contacts_of_bonding_length_between_copies": {"Al–F": 4, "Al–Al": 4}, "mean_bader_charge_e": 1.31, "work_function_eV": 5.37, "largest_move_of_a_slab_atom_Å": 0.06, "the_last_copy's_wavenumbers_cm-1": "136 200 256 343 406 507", "structure_Å": "Al 6.82 9.55 1.79; F 6.82 10.91 3.04; Al 6.82 6.82 1.79; F 6.82 8.19 3.04; Al 6.82 4.09 1.79; F 6.82 5.46 3.04; Al 6.82 1.36 1.79; F 6.82 2.73 3.04"}}, {"copies": 6, "per_nm²": 5.0, "each_further_copy_eV": {"rev-vdW-DF2": -4.08, "r²SCAN+rVV10": -4.8, "optB88-vdW": -4.0, "RPBE": -3.66, "range": "1.14 eV, 28% of their mean size (0.80 eV without RPBE)", "signs": "agree"}, "mean_of_all_copies_eV": {"rev-vdW-DF2": -4.17, "r²SCAN+rVV10": -4.93, "optB88-vdW": -4.09, "RPBE": -3.72}, "in_rev-vdW-DF2": {"copies_by_their_bonds": {"Al to 4 Ir": 6}, "bonds_to_the_slab_Å": {"Al–Ir": "2.50 to 2.68"}, "to_the_nearest_other_copy_Å": "1.84 to 3.76", "contacts_of_bonding_length_between_copies": {"Al–F": 4, "Al–Al": 5}, "mean_bader_charge_e": 1.31, "work_function_eV": 6.01, "largest_move_of_a_slab_atom_Å": 0.12, "the_last_copy's_wavenumbers_cm-1": "90 93 194 209 242 821", "structure_Å": "Al 4.09 6.82 1.79; F 5.45 6.82 3.05; Al 1.36 6.86 1.81; F 2.73 6.82 3.05; Al 6.82 6.86 1.81; F 8.17 7.01 3.06; Al 9.55 6.98 1.83; F 10.92 7.00 3.06; Al 9.54 3.93 1.75; F 9.52 4.18 3.40; Al 1.37 1.36 1.74; F 1.38 1.33 3.40"}}, {"copies": 8, "per_nm²": 6.7, "each_further_copy_eV": {"rev-vdW-DF2": -4.41, "r²SCAN+rVV10": -5.24, "optB88-vdW": -4.29, "RPBE": -3.86, "range": "1.38 eV, 31% of their mean size (0.95 eV without RPBE)", "signs": "agree"}, "mean_of_all_copies_eV": {"rev-vdW-DF2": -4.23, "r²SCAN+rVV10": -5.01, "optB88-vdW": -4.14, "RPBE": -3.76}, "in_rev-vdW-DF2": {"copies_by_their_bonds": {"Al to 4 Ir": 8}, "bonds_to_the_slab_Å": {"Al–Ir": "2.60"}, "to_the_nearest_other_copy_Å": "1.86", "contacts_of_bonding_length_between_copies": {"Al–Al": 8, "Al–F": 8}, "mean_bader_charge_e": 1.3, "work_function_eV": 5.14, "largest_move_of_a_slab_atom_Å": 0.05, "the_last_copy's_wavenumbers_cm-1": "135 204 257 338 404 502", "structure_Å": "Al 4.09 6.82 1.78; F 4.09 8.19 3.05; Al 9.55 6.82 1.78; F 9.55 5.46 3.05; Al 9.55 9.55 1.78; F 9.55 8.19 3.05; Al 4.09 4.09 1.78; F 4.09 5.46 3.05; Al 4.09 9.55 1.78; F 4.09 10.91 3.05; Al 9.55 4.09 1.78; F 9.55 2.73 3.05; Al 9.55 1.36 1.78; F 9.55 0.00 3.05; Al 4.09 1.36 1.78; F 4.09 2.73 3.05"}}, {"copies": 10, "per_nm²": 8.4, "each_further_copy_eV": {"rev-vdW-DF2": -3.84, "r²SCAN+rVV10": -4.58, "optB88-vdW": -3.75, "RPBE": -3.36, "range": "1.22 eV, 31% of their mean size (0.83 eV without RPBE)", "signs": "agree"}, "mean_of_all_copies_eV": {"rev-vdW-DF2": -4.15, "r²SCAN+rVV10": -4.92, "optB88-vdW": -4.06, "RPBE": -3.68}, "in_rev-vdW-DF2": {"copies_by_their_bonds": {"Al to 4 Ir": 10}, "bonds_to_the_slab_Å": {"Al–Ir": "2.53 to 2.70"}, "to_the_nearest_other_copy_Å": "1.85 to 2.96", "contacts_of_bonding_length_between_copies": {"Al–F": 8, "Al–Al": 12}, "mean_bader_charge_e": 1.32, "work_function_eV": 5.67, "largest_move_of_a_slab_atom_Å": 0.11, "the_last_copy's_wavenumbers_cm-1": "147 210 260 346 406 507", "structure_Å": "Al 3.86 1.36 1.81; F 3.88 2.74 3.06; Al 9.32 6.82 1.81; F 9.33 5.45 3.06; Al 9.55 4.09 1.81; F 9.77 2.74 3.06; Al 4.09 9.55 1.81; F 3.88 10.91 3.06; Al 1.36 6.82 1.73; F 1.37 6.82 3.41; Al 6.82 1.36 1.73; F 6.82 1.36 3.41; Al 9.55 9.55 1.81; F 9.33 8.19 3.06; Al 4.09 4.09 1.81; F 4.31 5.45 3.06; Al 4.32 6.82 1.81; F 4.31 8.19 3.06; Al 9.78 1.36 1.81; F 9.77 -0.01 3.06"}}, {"copies": 12, "per_nm²": 10.1, "each_further_copy_eV": {"rev-vdW-DF2": -3.56, "r²SCAN+rVV10": -4.34, "optB88-vdW": -3.45, "RPBE": -2.99, "range": "1.35 eV, 38% of their mean size (0.89 eV without RPBE)", "signs": "agree"}, "mean_of_all_copies_eV": {"rev-vdW-DF2": -4.05, "r²SCAN+rVV10": -4.82, "optB88-vdW": -3.96, "RPBE": -3.56}, "in_rev-vdW-DF2": {"copies_by_their_bonds": {"Al to 4 Ir": 12}, "bonds_to_the_slab_Å": {"Al–Ir": "2.52 to 2.71"}, "to_the_nearest_other_copy_Å": "1.85 to 2.90", "contacts_of_bonding_length_between_copies": {"Al–Al": 16, "Al–F": 8}, "mean_bader_charge_e": 1.34, "work_function_eV": 6.11, "largest_move_of_a_slab_atom_Å": 0.08, "the_last_copy's_wavenumbers_cm-1": "163 220 261 355 410 513", "structure_Å": "Al 6.82 1.36 1.70; F 6.82 1.37 3.37; Al 6.82 9.38 1.84; F 8.19 9.55 3.08; Al 9.55 6.82 1.70; F 9.55 6.82 3.37; Al 4.09 3.92 1.84; F 5.46 4.09 3.08; Al 4.09 9.72 1.84; F 5.46 9.55 3.08; Al 9.55 9.72 1.84; F 10.91 9.55 3.08; Al 9.55 3.92 1.84; F 10.91 4.09 3.08; Al 6.82 4.26 1.84; F 8.19 4.09 3.08; Al 1.36 9.38 1.84; F 2.73 9.55 3.08; Al 4.09 6.82 1.70; F 4.09 6.82 3.37; Al 1.36 1.36 1.70; F 1.36 1.36 3.37; Al 1.36 4.26 1.84; F 2.73 4.09 3.08"}}, {"copies": 14, "per_nm²": 11.8, "each_further_copy_eV": {"rev-vdW-DF2": -2.99, "r²SCAN+rVV10": -3.78, "optB88-vdW": -2.85, "RPBE": -2.29, "range": "1.49 eV, 50% of their mean size (0.93 eV without RPBE)", "signs": "agree"}, "mean_of_all_copies_eV": {"rev-vdW-DF2": -3.9, "r²SCAN+rVV10": -4.68, "optB88-vdW": -3.8, "RPBE": -3.38}, "in_rev-vdW-DF2": {"copies_by_their_bonds": {"Al to 4 Ir": 14}, "bonds_to_the_slab_Å": {"Al–Ir": "2.50 to 2.68"}, "to_the_nearest_other_copy_Å": "1.85 to 2.68", "contacts_of_bonding_length_between_copies": {"Al–F": 12, "Al–Al": 24}, "mean_bader_charge_e": 1.35, "work_function_eV": 5.62, "largest_move_of_a_slab_atom_Å": 0.15, "the_last_copy's_wavenumbers_cm-1": "177 227 269 338 413 511", "structure_Å": "Al 1.42 4.09 1.81; F 1.50 5.46 3.08; Al 1.42 9.55 1.81; F 1.50 10.92 3.08; Al 9.55 4.09 1.82; F 9.55 2.73 3.11; Al 9.55 9.55 1.82; F 9.55 8.19 3.11; Al 9.55 6.82 1.84; F 9.55 5.45 3.11; Al 9.55 1.36 1.84; F 9.55 0.00 3.11; Al 4.09 4.09 1.63; F 4.09 4.09 3.31; Al 4.09 9.55 1.63; F 4.09 9.55 3.31; Al 6.76 9.55 1.81; F 6.69 8.18 3.08; Al 6.76 4.09 1.81; F 6.69 2.72 3.08; Al 6.58 6.82 1.83; F 6.69 5.46 3.08; Al 6.58 1.36 1.83; F 6.69 0.01 3.08; Al 1.61 6.82 1.83; F 1.50 8.18 3.08; Al 1.61 1.36 1.83; F 1.50 2.72 3.08"}}, {"copies": 16, "per_nm²": 13.4, "each_further_copy_eV": {"rev-vdW-DF2": -2.47, "r²SCAN+rVV10": -3.24, "optB88-vdW": -2.33, "RPBE": -1.71, "range": "1.53 eV, 63% of their mean size (0.91 eV without RPBE)", "signs": "agree"}, "mean_of_all_copies_eV": {"rev-vdW-DF2": -3.72, "r²SCAN+rVV10": -4.5, "optB88-vdW": -3.62, "RPBE": -3.17}, "in_rev-vdW-DF2": {"copies_by_their_bonds": {"Al to 4 Ir": 16}, "bonds_to_the_slab_Å": {"Al–Ir": "2.56"}, "to_the_nearest_other_copy_Å": "1.88", "contacts_of_bonding_length_between_copies": {"Al–Al": 32, "Al–F": 16}, "mean_bader_charge_e": 1.36, "work_function_eV": 5.26, "largest_move_of_a_slab_atom_Å": 0.12, "the_last_copy's_wavenumbers_cm-1": "214 257 317 339 389 483", "structure_Å": "Al 4.09 1.36 1.79; F 4.09 2.73 3.08; Al 4.09 4.09 1.79; F 4.09 5.46 3.08; Al 4.09 6.82 1.79; F 4.09 8.19 3.08; Al 4.09 9.55 1.79; F 4.09 10.91 3.08; Al 6.82 4.09 1.79; F 6.82 2.73 3.09; Al 6.82 6.82 1.79; F 6.82 5.46 3.08; Al 6.82 9.55 1.79; F 6.82 8.19 3.08; Al 6.82 1.36 1.79; F 6.82 0.00 3.08; Al 9.55 1.36 1.79; F 9.55 2.73 3.08; Al 9.55 4.09 1.79; F 9.55 5.46 3.08; Al 9.55 6.82 1.79; F 9.55 8.18 3.08; Al 9.55 9.55 1.79; F 9.55 10.91 3.08; Al 1.36 6.82 1.79; F 1.37 5.46 3.08; Al 1.36 9.55 1.79; F 1.36 8.19 3.08; Al 1.36 1.36 1.79; F 1.36 0.00 3.08; Al 1.36 4.09 1.79; F 1.37 2.73 3.08"}}], "denser_layers": "With 17 copies PET-MAD's relaxations left no such layer: a copy rose out of contact with the slab (27 starts); a copy broke up (5 starts). DFT didn't try that count. So the last row is where the search ended, and a real layer may saturate before or after it.", "unevenness": "In rev-vdW-DF2 these counts lie above patches of a thinner and a denser layer: 6 (0.36 eV a cell). Either the copies gather into islands, or the cell or the search missed a lower arrangement.", "whether_the_methods_agree_on_further_copies": {"margin_eV": 0.05, "on_each_member's_sign": {"agree": 8, "disagree": 0}, "on_each_pair's_order": {"agree": 27, "disagree": 0, "too_close_to_tell": 1}}, "at_equilibrium": {"about": "Which of these counts, or none, has the lowest free energy under 10 Pa of AlF as an ideal gas. Every copy is given the last one's harmonic vibrations, or the nearest row's where that copy isn't bound as most are, with modes under 50 cm⁻¹ raised to that. The entropy of their arrangement is left out, so it's rough, and it says nothing of how fast the layer forms, or of whether it reacts instead.", "°C": [200, 300, 400], "copies": {"rev-vdW-DF2": ["16 or more", "16 or more", "16 or more"], "r²SCAN+rVV10": ["16 or more", "16 or more", "16 or more"], "optB88-vdW": ["16 or more", "16 or more", "16 or more"], "RPBE": ["16 or more", "16 or more", 14]}, "the_next_lowest_in_rev-vdW-DF2": ["14, at +2.11 eV a cell", "14, at +1.54 eV a cell", "14, at +0.98 eV a cell"]}, "run_times": ["a search for a fragment's layers with the learned potential PET-MAD (116 atoms): 4,105 s on 16 vCPUs (Intel Xeon).", "anneals by molecular dynamics, and relaxations with a learned potential, and not DFT, 8 runs (82 to 112 atoms): 72 to 118 s each on one shared H100.", "relaxations with a learned potential, and not DFT, 8 runs (82 to 112 atoms): 1 to 3 s each on one shared H100.", "rev-vdW-DF2 relaxation of a slab in our DFT code, 28 runs (80 to 112 atoms): 57 to 301 s each on 16 vCPUs (AMD EPYC, Intel Xeon).", "rev-vdW-DF2 single point on a slab in our DFT code, with a search for lower electronic states, 10 runs (80 to 112 atoms): 29 to 830 s each on 16 vCPUs (AMD EPYC, Intel Xeon).", "r²SCAN+rVV10 single point on a slab in our DFT code, with a search for lower electronic states, 9 runs (80 to 112 atoms): 193 to 377 s each on 16 vCPUs (AMD EPYC, Intel Xeon).", "optB88-vdW single point on a slab in our DFT code, with a search for lower electronic states, 9 runs (80 to 112 atoms): 49 to 119 s each on 16 vCPUs (AMD EPYC, Intel Xeon).", "RPBE single point on a slab in our DFT code, with a search for lower electronic states, 9 runs (80 to 112 atoms): 45 to 150 s each on 16 vCPUs (AMD EPYC, Intel Xeon).", "rev-vdW-DF2 force constants of an adsorbate by finite differences in our DFT code, 8 runs (82 to 112 atoms): 195 to 481 s each on 16 vCPUs (AMD EPYC, Intel Xeon)."]}